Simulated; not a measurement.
{"formula": "KAg2SbSe4", "space_group": "I-42m", "property": "Bader charges", "method": {"name": "r²SCAN+rVV10, with Bader's analysis of the density", "program": "our DFT code", "known_error": "In our tests on over 100 crystals, our DFT code's and VASP's mean charges of an element differed by 0.01 e in the median, and by about 0.3 e at most, in perchlorates, where our DFT code's match a calculation with all the electrons."}, "notes": ["A Bader charge is not an oxidation state: in a salt it's usually smaller, and in an alloy it also counts how the atoms share the space.", "Our own script averages the atoms' charges, and gives any maximum of the density on a bond between two like atoms of a non-metal or metalloid to those atoms.", "The values leave out spin–orbit coupling.", "The remaining notes are on the crystal's structure and ground state.", "r²SCAN+rVV10 puts Cu's and Ag's filled d levels too high, so such a compound's gap is typically 0.6 to 1.1 eV too narrow, and can close."], "values": {"mean_charges_e": {"K": 0.83, "Ag": 0.35, "Sb": 1.19, "Se": -0.68}, "mean_basin_volumes_Å3": {"K": 21.2, "Ag": 24.2, "Sb": 21.6, "Se": 32.9}}, "structure": {"cell": {"a": 7.178, "c": 8.65}, "sites": [["K", "2a", 0, 0, 0], ["Ag", "4d", 0, 0.5, 0.25], ["Sb", "2b", 0, 0, 0.5], ["Se", "8i", 0.2031, 0.2031, 0.3372]], "relaxed_in": "r²SCAN+rVV10", "starting_structure": "a calculated one from the Alexandria database"}, "ground_state": {"method": "r²SCAN+rVV10", "program": "our DFT code", "energy_above_hull_meV_per_atom": 31, "magnetic_order": "none"}, "run_times": {"this_property": ["Our DFT code, r²SCAN+rVV10 single point with Bader charges (8 atoms, 384 k-points): 35 s on 4 vCPUs (Intel Xeon)."]}}